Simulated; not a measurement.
{"formula": "Mg6Ni2Rh", "space_group": "Immm", "property": "electric field gradients and quadrupole couplings", "method": {"name": "r²SCAN", "program": "our DFT code", "known_error": "In our tests on 74 crystals, 83 quadrupole couplings of various elements lay typically 10% from the measured ones, and within 25% four times in five, though small ones can be far off."}, "notes": ["The gradients are for atoms at rest. Vzz is the tensor's principal value of largest size. A coupling is the size of eQVzz/h, for the isotope's tabulated quadrupole moment Q (Stone, IAEA, INDC(NDS)-0833, 2021). A site's number counts its element's sites in the structure's order."], "caution": "Some of these results are doubtful; see the notes after them.", "structure": {"cell": {"a": 8.205, "b": 8.411, "c": 8.827}, "sites": [["Mg", "8l", 0, 0.2144, 0.1689], ["Mg", "8m", 0.3053, 0, 0.2464], ["Mg", "8n", 0.3176, 0.2751, 0], ["Ni", "4e", 0.146, 0, 0], ["Ni", "4i", 0, 0, 0.3713], ["Rh", "2b", 0, 0.5, 0.5], ["Rh", "2d", 0.5, 0, 0.5]], "relaxed_in": "r²SCAN", "starting_structure": "a calculated one from the Alexandria database"}, "values": {"sites": {"Mg1": {"Vzz_1e21_V_per_m2": -1.56, "asymmetry": 0.62, "Vzz_axis": "towards a neighbouring Rh", "isotope": "25Mg", "quadrupole_coupling_size_MHz": 7.52, "highest_NQR_line_MHz": 2.12}, "Mg2": {"Vzz_1e21_V_per_m2": 2.0, "asymmetry": 0.59, "Vzz_axis": "along b", "isotope": "25Mg", "quadrupole_coupling_size_MHz": 9.64, "highest_NQR_line_MHz": 2.73}, "Mg3": {"Vzz_1e21_V_per_m2": 1.51, "asymmetry": 0.94, "Vzz_axis": "along c", "isotope": "25Mg", "quadrupole_coupling_size_MHz": 7.28, "highest_NQR_line_MHz": 1.94}, "Ni1": {"Vzz_1e21_V_per_m2": -5.37, "asymmetry": 0.13, "isotope": "61Ni", "quadrupole_coupling_size_MHz": 21.0, "highest_NQR_line_MHz": 10.5}, "Ni2": {"Vzz_1e21_V_per_m2": 1.64, "asymmetry": 0.25, "isotope": "61Ni", "quadrupole_coupling_size_MHz": 6.42, "highest_NQR_line_MHz": 3.24}, "Rh1": {"Vzz_1e21_V_per_m2": -12.5, "asymmetry": 0.01}, "Rh2": {"Vzz_1e21_V_per_m2": 2.31, "asymmetry": 0.33}}}, "ground_state": {"method": "r²SCAN", "program": "our DFT code", "energy_above_hull_meV_per_atom": 41, "magnetic_order": "none"}, "notes_on_the_results": {"notes": ["The gradient at Ni1 and Ni2 is less sure than the known error says. In our repeats of gradients over 0.3 × 10²¹ V/m² that passed our other checks, our DFT code's and VASP's sizes differed by over a quarter at 17 of 48 sites of Ni and 12 of 44 of Ir, against 4% of all others.", "At Ni1, Ni2, Rh1 and Rh2, a coarser mesh of k-points may change the gradient by up to a quarter, or by 0.04 × 10²¹ V/m² where it is small.", "Where the asymmetry is near 1, Vzz's sign and axis say little."]}, "run_times": {"this_property": ["Our DFT code, r²SCAN single point with electric field gradients, 2 runs (18 atoms): 19 s (288 k-points) and 56 s (9×9×9 k-mesh) on 16 vCPUs (Intel Xeon)."]}}